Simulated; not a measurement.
{"formula": "Er3CuSnS7", "space_group": "P6_3", "property": "Bader charges", "method": {"name": "r²SCAN, with Bader's analysis of the density", "program": "our DFT code", "known_error": "In our tests on ten compounds of lanthanides with 4f in the core, our DFT code's charge on the lanthanide was 0.03 to 0.08 e higher than VASP's, and no other element's differed by more."}, "notes": ["Sites are numbered by element in the order of the structure's list, and are given only where an element's atoms differ by 0.05 e or more.", "A Bader charge is not an oxidation state: in a salt it's usually smaller, and in an alloy it also counts how the atoms share the space.", "Our own script averages the atoms' charges, and gives any maximum of the density on a bond between two like atoms of a non-metal or metalloid to those atoms.", "The values leave out spin–orbit coupling.", "The remaining notes are on the crystal's structure and ground state.", "Er is calculated as trivalent, with its 4f electrons held in the core, so their moment and levels are left out. Its PAW file is pslibrary's, regenerated with an added f projector that was set by agreement with VASP.", "r²SCAN puts Cu's and Ag's filled d levels too high, so such a compound's gap is typically 0.6 to 1.1 eV too narrow, and can close.", "The ground state's values with spin–orbit coupling are our DFT code's without it, plus the changes that VASP finds in r²SCAN, since our DFT code can't add it with our PAW files that hold 4f electrons in the core."], "structure": {"cell": {"a": 9.634, "c": 6.234}, "sites": [["Er", "6c", 0.1553, 0.3604, 0], ["Cu", "2a", 0, 0, 0.1217], ["Sn", "2b", "1/3", "2/3", 0.4358], ["S", "2b", "1/3", "2/3", 0.8182], ["S", "6c", 0.0817, 0.5592, 0.2521], ["S", "6c", 0.1191, 0.2628, 0.5859]], "relaxed_in": "r²SCAN", "starting_structure": "a calculated one from the Materials Project"}, "values": {"mean_charges_e": {"Er": 2.0, "Cu": 0.38, "Sn": 1.62, "S": -1.14}, "charges_of_unlike_sites_e": {"S1": -1.08, "S2": -1.09, "S3": -1.21}, "mean_basin_volumes_Å3": {"Er": 15.1, "Cu": 13.4, "Sn": 16.0, "S": 25.1}}, "ground_state": {"method": "r²SCAN", "program": "our DFT code", "energy_above_hull_meV_per_atom": 31, "magnetic_order_without_4f_moments": "none"}, "run_times": {"this_property": ["Our DFT code, r²SCAN single point with Bader charges (24 atoms, 96 k-points): 65 s on 4 vCPUs (AMD EPYC)."]}}